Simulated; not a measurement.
{"formula": "Ag2InAlO4", "space_group": "P-3m1", "property": "point defect", "of": {"defect": "F on O's site", "site": ["O", "2d", "1/3", "2/3", 0.094]}, "method": {"name": "HSE06 supercell at one k-point, with the atoms held where r²SCAN left them after a search in PBEsol, and corrected for its size", "program": "VASP 6.6.1, with our DFT code for the band gap and the permittivities, and pydefect 0.10.1 for the correction"}, "notes": ["Charges from +1 to −1 were calculated, in a supercell of 96 atoms whose images lie 10.6 Å apart. There, at one mean-value k-point, away from Γ, VASP relaxed eleven defect structures with PBEsol, and then, with r²SCAN, the best at each charge that the defect held. A relaxation stops, often at its first step in the second functional, once it is predicted to gain under 4 meV more in the first or 8 meV in the second, and that gain is counted. One that runs out of steps may have up to 50 meV left. The size correction (after Kumagai and Oba) uses a static permittivity of 7.8 to 10.8 by axis. Of two sites it is on the one that is lowest at a charge of +1, by 0.05 eV in PBEsol. Its other charges were started only there, and on another site its levels may differ.", "Only the nearest neighbours are listed, so longer bonds may be left out.", "A shallow level's depth isn't the hybrid's own, since the model takes its mass and permittivity from the study in r²SCAN.", "The remaining notes are on the crystal's structure and ground state.", "r²SCAN puts Cu's and Ag's filled d levels too high, so such a compound's gap is typically 0.8 to 1.5 eV too narrow, and can close."], "caution": "Some of these results are doubtful; see the notes after them.", "values": {"host_band_gap_eV": 2.04, "stable_charges": [1, 0], "transition_levels": [{"charges": "+1/0", "above_valence_band_eV": 1.99, "below_conduction_band_eV": 0.06, "kind": "shallow donor"}]}, "structure": {"cell": {"a": 3.071, "c": 12.557}, "sites": [["Ag", "2d", "1/3", "2/3", 0.2604], ["In", "1a", 0, 0, 0], ["Al", "1b", 0, 0, 0.5], ["O", "2d", "1/3", "2/3", 0.094], ["O", "2d", "1/3", "2/3", 0.4279]], "relaxed_in": "r²SCAN", "starting_structure": "a calculated one from the Open Quantum Materials Database"}, "ground_state": {"method": "r²SCAN", "program": "our DFT code", "energy_above_hull_meV_per_atom": 96, "magnetic_order": "none"}, "notes_on_the_results": {"notes": ["VASP then ran HSE06 on two of the defect's structures and on the perfect cell, with the atoms held. Those are the states that were stable in r²SCAN or might become so, and the hybrid hasn't tested any other charge. The valence-band top is the perfect cell's highest level, moved by r²SCAN's step from its k-point to the true top, and the gap of 2.0 eV is HSE06's by our DFT code.", "As the Fermi level rises through the gap, the defect's charge goes from +1 to 0. (+1/0) is shallow: no deeper state of its electron was found, and a hydrogen-like model with a calculated band mass of 0.39 free-electron masses binds it by roughly 0.057 eV. No negative state was found to be stable in the gap.", "Counting from the valence-band top, the study from r²SCAN's energies, in the same gap, has (+1/0) shallow, about 0.057 eV from the conduction-band bottom by a hydrogen-like model.", "At a charge of +1, it has 1 Ag at 2.19 Å and 3 In at 2.25 Å, where O had 1 Ag at 2.09 Å and 3 In at 2.13 Å.", "In HSE06 some of the charge is in a band at a charge of 0, so that state is left out.", "At a charge of −1 the extra electrons spread widely from each of the search's usual starting structures that settled in PBEsol, whose conduction band lies too low. So four distorted starting structures were relaxed again at a k-point where that band lies 0.79 eV higher. None gave a settled structure with those electrons localised in the gap. A DX centre isn't ruled out.", "These further numbers aren't settled. A state at a charge of 0 isn't counted, since some of the charge is in a band. If it is counted, then by HSE06's own states, at +1 and 0, (+1/0) lies 0.08 eV inside the conduction band. The energy of so spread an electron depends on the cell. At its one k-point, the perfect crystal's lowest empty level lies 0.48 eV above the conduction-band bottom, and the electron gains up to 0.11 eV by exchange with itself."], "on_the_method": {"known_error": "Twenty donors' levels were 0.13 eV from measured ones on average, but the eight deeper than 0.1 eV were 0.3 off and the worst 1.2."}}, "run_times": {"this_property": ["Our DFT code, r²SCAN single point (8 atoms, 144 k-points): 8 s on 4 vCPUs (Intel Xeon).", "Our DFT code, HSE06 single point with band energies (8 atoms, 225 k-points, bands at 2 k-points): 27 s on 16 vCPUs (AMD EPYC).", "Our DFT code, r²SCAN single point with band energies (8 atoms, 225 k-points, bands at 4 k-points): 9 s on 4 vCPUs (Intel Xeon).", "Our DFT code, r²SCAN DFPT Γ-point phonons, permittivity and Born charges with their ground state (8 atoms, 225 k-points, further k-points of its own for the field's response): 31 s on 16 vCPUs (AMD EPYC).", "pydefect, finite-size charge corrections, 11 runs: 2 to 3 s each on 4 vCPUs, summing to 31 s.", "Its runs, timed or not, include those on the perfect crystal, and the semilocal search for the defect's structures."]}}